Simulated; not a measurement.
{"formula": "La3Mg4Ge4", "space_group": "Immm", "property": "plasma frequency and Fermi velocity", "method": {"name": "r²SCAN", "program": "The DFT code and BoltzTraP2 26.3.1", "known_error": "In our tests on 28 metals, its plasma frequencies missed the measured ones by 13% in the median and were mostly too high, most of all in the magnets Fe and FeSn, at 1.7 and 2.6 times the measured."}, "notes": ["BoltzTraP2 interpolated the bands from 398 irreducible k-points. The sums over the Fermi surface are at 300 K, without spin–orbit coupling. The plasma frequency is Drude's, unscreened. All electrons are taken to have one mean free path λ, which isn't calculated. Correlations that make electrons heavier are left out."], "caution": "The crystal's structure or ground state is in some doubt; see the notes after the results.", "structure": {"cell": {"a": 4.407, "b": 4.492, "c": 26.769}, "sites": [["La", "2a", 0, 0, 0], ["La", "4j", 0.5, 0, 0.3588], ["Mg", "4i", 0, 0, 0.2502], ["Mg", "4j", 0.5, 0, 0.0935], ["Ge", "4i", 0, 0, 0.4537], ["Ge", "4j", 0.5, 0, 0.1898]], "relaxed_in": "r²SCAN", "starting_structure": "a calculated one from the Open Quantum Materials Database"}, "values": {"plasma_frequency_eV": 2.4, "rms_fermi_velocity_1e5_m_per_s": 3.46, "resistivity_times_mean_free_path_1e-16_ohm_m2": 35.3, "lowest_plasma_frequency_eV": 2.2, "highest_plasma_frequency_eV": 2.64, "resistivity_times_mean_free_path_along_best_axis_1e-16_ohm_m2": 32.1, "resistivity_times_mean_free_path_along_worst_axis_1e-16_ohm_m2": 39.1}, "ground_state": {"method": "r²SCAN", "program": "dft", "energy_above_hull_meV_per_atom": 58, "magnetic_order": "none"}, "notes_on_the_results": {"notes": ["The plasma frequency is 2.64 eV along c, 2.35 along a and 2.20 along b, with a root mean square of 2.40. On their own k-mesh, these sums have 0.44 states per eV and atom at the Fermi level.", "The resistivity times λ is 32.1 × 10⁻¹⁶ Ω m² along c, 35.3 along a and 39.1 along b, with a harmonic mean of 35.3.", "The remaining notes are on the crystal's structure and ground state.", "Another structure of this formula, one from Alexandria in space group Immm too but with its atoms arranged differently, lies 24 meV per atom below the crystal."]}, "run_times": {"this_property": ["r²SCAN single point with band energies, 5 runs (11 atoms, 200 k-points): from 11 s (bands at 67 k-points) to 30 s (bands at 320 k-points) on 16 vCPUs, summing to 1.7 min.", "BoltzTraP2, band interpolation and Boltzmann transport, 3 runs (11 atoms, 6 bands): from 3 s (67 irreducible k-points) to 5 s (398 irreducible k-points) on 4 vCPUs (AMD EPYC), summing to 12 s.", "Together these used 29 vCPU-minutes."]}}